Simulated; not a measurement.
{"formula": "AgZnScF6", "space_group": "P-31c", "property": "effective masses", "method": {"name": "r²SCAN without spin–orbit coupling or phonons, as the bare bands' conductivity masses, averaged over each edge's carriers at 300 K", "program": "The DFT code and BoltzTraP2 26.3.1", "known_error": "We have no test on bands as narrow as its holes', whose masses depend strongly on the functional, and whose real carriers often hop as small polarons, while in our tests the electrons' masses of 12 semiconductors were 8% off HSE06's."}, "notes": ["A carrier's mass is the harmonic mean over directions.", "The distance to the next band is the least at one k-point, among the states within 0.1 eV of the edge.", "The remaining notes are on the crystal's structure and ground state.", "r²SCAN puts Cu's and Ag's filled d levels too high, so such a compound's gap is typically 1 to 2 eV too narrow, and can close."], "structure": {"cell": {"a": 5.444, "c": 10.007}, "sites": [["Ag", "2b", 0, 0, 0], ["Zn", "2c", "1/3", "2/3", 0.25], ["Sc", "2d", "2/3", "1/3", 0.25], ["F", "12i", 0.0014, 0.3727, 0.642]], "relaxed_in": "r²SCAN", "starting_structure": "a calculated one from the Alexandria database"}, "values": {"electron_mass_mₑ": 0.59, "electron_masses_by_direction_mₑ": {"in the ab plane": 0.58, "along c": 0.61}, "electron_density_of_states_mass_mₑ": 0.58, "effective_density_of_conduction_states_at_300_K_per_cm3": 1.1e+19, "conduction_bottom_at": "Γ", "distance_to_the_next_conduction_band_eV": 1.12, "hole_mass_mₑ": 11, "hole_masses_by_direction_mₑ": {"in the ab plane": 13, "along c": 8.2}, "hole_density_of_states_mass_mₑ": 25, "effective_density_of_valence_states_at_300_K_per_cm3": 3.1e+21, "valence_top_at": "M", "distance_to_the_next_valence_band_eV": 0.0}, "ground_state": {"method": "r²SCAN", "program": "dft", "energy_above_hull_meV_per_atom": 49, "magnetic_order": "none"}, "notes_on_the_results": {"notes": ["The valence band comes within 0.02 eV of its top at Γ too."]}, "run_times": {"this_property": ["r²SCAN single point with band energies (18 atoms, 48 k-points, bands at 35 k-points): 12 s on 4 vCPUs (AMD EPYC).", "r²SCAN single point with band energies, 4 runs (18 atoms, 48 k-points): from 10 s (bands at 117 k-points) to 18 s (bands at 320 k-points) on 16 vCPUs (AMD EPYC), summing to 58 s.", "BoltzTraP2, band interpolation and Boltzmann transport (18 atoms, 5 bands, 306 irreducible k-points): 6 s on 4 vCPUs (AMD EPYC).", "Together these used 17 vCPU-minutes."]}}